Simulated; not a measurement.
{"formula": "ScPdZn3", "space_group": "Pm-3m", "property": "electric field gradients and quadrupole couplings", "method": {"name": "r²SCAN", "program": "dft", "known_error": "In our tests on 74 crystals, 83 quadrupole couplings of various elements lay typically 10% from the measured ones, and within 25% four times in five, though small ones can be far off."}, "notes": ["The gradients are for atoms at rest. Vzz is the tensor's principal value of largest size. A coupling is the size of eQVzz/h, for the isotope's tabulated quadrupole moment Q (Stone, IAEA, INDC(NDS)-0833, 2021). A site's number counts its element's sites in the structure's order."], "caution": "Some of these results are doubtful; see the notes after them.", "values": {"sites": {"Sc": {"Vzz_1e21_V_per_m2": 2.75, "asymmetry": 0.0, "Vzz_axis": "along ⟨100⟩ (towards a neighbouring Zn)", "isotope": "45Sc", "quadrupole_coupling_size_MHz": 14.6, "highest_NQR_line_MHz": 3.14}, "Pd": {"Vzz_1e21_V_per_m2": null}, "Zn1": {"Vzz_1e21_V_per_m2": 0.0}, "Zn2": {"Vzz_1e21_V_per_m2": 5.94, "asymmetry": 0.0, "isotope": "67Zn", "quadrupole_coupling_size_MHz": 17.5, "highest_NQR_line_MHz": 5.26}}}, "structure": {"cell": {"a": 6.223}, "sites": [["Sc", "3c", 0, 0.5, 0.5], ["Pd", "3d", 0.5, 0, 0], ["Zn", "1b", 0.5, 0.5, 0.5], ["Zn", "8g", 0.218, 0.218, 0.218]], "relaxed_in": "r²SCAN", "starting_structure": "a calculated one from the Alexandria database"}, "ground_state": {"method": "r²SCAN", "program": "dft", "energy_above_hull_meV_per_atom": 8, "magnetic_order": "none"}, "notes_on_the_results": {"notes": ["In 10²¹ V/m², Vzz comes out as −0.03 (asymmetry 0.00) at Pd. That isn't given as a value, since it changes much with the k-points.", "Among the atoms of Sc, Vzz lies along 3 different directions.", "At Zn2, a coarser mesh of k-points may change the gradient by up to a quarter, or by 0.04 × 10²¹ V/m² where it is small."]}, "run_times": {"this_property": ["r²SCAN single point with electric field gradients, 2 runs (15 atoms): 19 s (500 k-points) and 30 s (864 k-points) on 4 vCPUs (AMD EPYC)."]}}